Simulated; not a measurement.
{"formula": "BaInF5", "space_group": "P2_12_12_1", "property": "refractive index and optical absorption", "method": {"name": "r²SCAN by independent particles, moved to HSE06's gap, without excitons, local fields, phonons or spin–orbit coupling", "program": "dft", "known_error": "In our tests on 54 crystals with direct gaps over 1.2 eV, it missed the refractive index measured below the gap by 3% on average, while Abbe numbers were about a quarter too high, and absorption near the edge was often only half the measured."}, "notes": ["The onsets rest on HSE06's gap, which is too narrow in such halides, and leave out excitons, which lower a real edge and so take back part of that error. In our tests on five, that gap lay from 1.5 eV under the measured edge of absorption to 0.3 above it.", "The remaining notes are on the crystal's structure and ground state.", "The gap of a halide in r²SCAN is typically 25 to 35% too narrow, by our tests."], "caution": "The crystal's structure or ground state is in some doubt; see the notes after the results.", "structure": {"cell": {"a": 4.684, "b": 5.471, "c": 15.554}, "sites": [["Ba", "4a", 0.251, 0.0036, 0.3264], ["In", "4a", 0.1946, 1.005, 0.5707], ["F", "4a", -0.0281, 0.175, 0.47], ["F", "4a", 0.0422, 0.1581, 0.9789], ["F", "4a", 0.2074, 0.5067, 0.865], ["F", "4a", 0.2469, 0.7568, 0.1788], ["F", "4a", 0.2272, 0.2481, 0.1698]], "relaxed_in": "r²SCAN", "starting_structure": "a guess, made by putting other elements into another crystal's structure, and relaxing or resizing it with learned potentials"}, "values": {"refractive_index_at_long_wavelengths": 1.56, "electronic_permittivity": 2.44, "refractive_index_at_589_nm": 1.57, "refractive_index_at_589_nm_by_polarisation": {"along a": 1.57, "along b": 1.57, "along c": 1.59}, "birefringence_at_long_wavelengths": 0.02, "birefringence_at_589_nm": 0.021, "abbe_number": 80, "onset_of_direct_absorption_at_1_per_μm_eV": 6.57, "onset_above_band_gap_eV": 0.04, "onset_of_direct_absorption_at_10_per_μm_eV": 7.49, "direct_absorption_at_589_nm_per_μm": 0, "efficiency_of_an_ideal_solar_cell_0.5_μm_thick_by_direct_absorption_percent": 0.0}, "ground_state": {"method": "r²SCAN", "program": "dft", "energy_above_hull_meV_per_atom": 36, "magnetic_order": "none"}, "notes_on_the_results": {"notes": ["Every transition is moved up by 1.37 eV, which makes the least direct gap 6.52 eV, as in HSE06. That is also its band gap.", "The transition across r²SCAN's least direct gap, at Γ, is allowed: its Kane energy 2|p|²/m is 1.75 eV, as a mean over polarisations (3.4 along a, 1.1 along b and 0.67 along c). That is summed over the 4 transitions within about 0.03 eV of the lowest.", "Some polarisation reaches 1 per μm at 6.55 eV, and at 6.68 eV all of them do, a spread of 0.13 eV. By axis, it is first reached at 6.55 eV along a, 6.58 eV along b and 6.68 eV along c.", "Up to 14 eV, the mean ε₂, smoothed by 0.1 eV, has peaks of 1.1 at 9.9 eV and 2.6 at 12.0 eV.", "The remaining notes are on the crystal's structure and ground state.", "The crystal's relaxation moved far from the starting structure.", "Another structure of this formula, one from the Materials Project in space group P2_1/c, lies 15 meV per atom below the crystal."]}, "run_times": {"this_property": ["HSE06 single point with band energies (28 atoms, 12 k-points, bands at 7 k-points): 27 s on 16 vCPUs (AMD EPYC).", "r²SCAN single point with independent-particle optics (28 atoms, 50 k-points, 221 bands, k·p interpolation between the k-points): 3.2 min on 4 vCPUs (Intel Xeon).", "r²SCAN single point with independent-particle optics (28 atoms, 50 k-points, 1 k-point for the optics, 74 empty bands): 97 s on 4 vCPUs (Intel Xeon).", "Together these used 26 vCPU-minutes."]}}